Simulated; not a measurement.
{"material": "amorphous Hf₃₇La₃₁Al₂₅Zr₇ oxide", "nominal_atomic_percent": {"Al": 9.19, "Hf": 13.6, "La": 11.4, "O": 63.24, "Zr": 2.57}, "how_its_cells_were_made": "The learned potential PET-MAD-S 1.6 cooled 6 melts of about 99 atoms (starting temperature 4400 to 4500 K) at 96 to 99 K/ps, with its pressure corrected to DFT's, to 45% of their starting temperature, and then to 300 K in a few ps. VASP, in r²SCAN+rVV10 without spin, then relaxed each glass's atoms and volume at 0 K. Springs kept the hot anions from pairing. So fast a quench leaves more disorder than a real glass has, and the composition may really crystallise or unmix.", "cell": "Number 1 of 6. One cell's values scatter about the glass's.", "atoms_in_the_cell": {"Al": 9, "Hf": 13, "La": 11, "O": 62, "Zr": 3}, "structure": {"method": "A learned potential's quench, last relaxed in r²SCAN+rVV10 by our DFT code.", "cubic_cell_side_angstrom": 11.06, "positions_angstrom": {"Al": [[0.51, 6.5, 6.31], [1.71, 8.56, 7.96], [9.86, 5.01, 8.61], [0.25, 3.46, 6.47], [7.24, 8.37, 3.97], [4.15, 7.93, 4.55], [2.9, 2.72, 2.05], [9.84, 8.34, 9.4], [6.24, 5.44, 4.96]], "Hf": [[7.98, 10.97, 7.73], [0.45, 0.59, 7.66], [1.83, 9.04, 10.86], [2.69, 1.06, 10.47], [0.22, 1.4, 3.66], [8.43, 2.38, 4.61], [4.5, 3.58, 9.84], [4.86, 9.72, 7.86], [10.16, 9.59, 5.22], [2.67, 10.46, 5.39], [3.28, 2.45, 6.98], [5.66, 0.87, 5.44], [7.37, 4.46, 10.4]], "La": [[1.25, 7.76, 2.84], [4.28, 6.35, 7.88], [8.88, 6.1, 2.5], [2.95, 4.84, 4.29], [1.27, 5.11, 0.23], [4.54, 6.2, 1.21], [6.95, 8.43, 10.67], [4.83, 10.34, 2.18], [9.41, 10.06, 1.82], [10.19, 2.04, 10.68], [8.01, 7.33, 6.94]], "O": [[5.09, 8.41, 0.8], [5.57, 8.83, 3.96], [4.5, 3.98, 7.82], [0.97, 0.34, 9.61], [10.4, 4.29, 10.12], [10.42, 7.85, 6.27], [4.65, 1.54, 10.61], [0.52, 8.59, 9.29], [4.02, 0.44, 7.0], [6.36, 10.37, 6.57], [0.55, 9.41, 1.16], [6.35, 2.77, 9.16], [4.6, 6.32, 5.37], [3.31, 5.14, 10.15], [5.62, 4.68, 3.38], [3.04, 10.5, 0.52], [5.64, 3.94, 0.57], [10.64, 1.27, 1.79], [1.98, 3.83, 6.31], [3.55, 6.85, 3.16], [10.22, 8.59, 3.51], [8.26, 4.31, 8.47], [1.84, 6.93, 7.4], [2.28, 7.31, 0.56], [2.9, 4.48, 1.93], [1.92, 2.44, 3.46], [1.7, 1.25, 6.25], [7.43, 6.68, 4.52], [9.4, 0.52, 4.14], [10.99, 5.97, 1.85], [1.25, 9.83, 6.86], [4.5, 2.03, 2.22], [2.89, 2.38, 8.93], [3.11, 9.1, 8.94], [7.8, 8.34, 2.32], [9.83, 10.99, 6.86], [7.67, 5.99, 0.54], [7.49, 1.69, 6.52], [3.86, 8.85, 6.25], [8.21, 9.14, 5.25], [8.56, 0.84, 9.42], [6.89, 10.84, 0.91], [10.9, 2.46, 7.87], [6.25, 10.65, 9.13], [7.87, 2.64, 0.32], [8.61, 9.15, 8.37], [8.25, 3.49, 2.95], [1.12, 6.17, 4.73], [10.47, 2.85, 5.01], [4.14, 0.3, 4.34], [9.2, 8.79, 10.94], [9.46, 6.7, 8.89], [4.97, 2.7, 5.84], [6.7, 1.48, 3.81], [1.95, 2.43, 0.55], [2.88, 9.11, 3.94], [0.82, 10.68, 4.35], [7.41, 3.99, 5.37], [6.39, 5.6, 6.82], [5.84, 5.37, 9.56], [5.88, 8.05, 8.27], [10.68, 5.07, 7.02]], "Zr": [[6.61, 3.64, 7.27], [6.26, 3.09, 2.37], [6.71, 1.09, 10.47]]}}, "density": {"method": "The volume that VASP's r²SCAN+rVV10 gave after the learned potential's quench.", "known_error": "It was 4% from the measured density (root mean square) in 45 oxide glasses and dense films.", "g_per_cm3": 6.57}, "thermal_conductivity": {"method": "Calculated by the harmonic theory of Allen and Feldman, in r²SCAN+rVV10 without spin, by our plane-wave PAW DFT code. That relaxed the cell's atoms again at its volume, to 0.003 eV/Å, and found its force constants by perturbation theory, at 500 eV and Γ. They were interpolated to 4×4×4 wavevectors, with the long-ranged forces of the Born charges. A mode's diffusivity sums its couplings to the others by the heat flux, and we gave that sum's delta function a Gaussian's standard deviation of 1.1 meV, which is four spacings of the lower half of the modes. The modes have Bose–Einstein statistics, and the structure is frozen at every temperature. Anharmonicity, the long free paths of sound waves, any electrons' heat and a film's interfaces are left out.", "known_error": "It usually reads low, and it failed its check on films. For about 55 bulk oxide glasses at room temperature, it gave a median 0.8 of the measured value, and 0.65 to 1.1 for eight in ten. About a quarter of those were measured as diffusivities, which we multiplied by our own heat capacities. For 19 oxide and nitride films the median was 0.8 too, but that range was 0.5 to 1.6, and it predicted the changes between one laboratory's films no better than assuming none. In–Zn and In–Ga–Zn oxides read 0.45 to 0.75, and no oxide of Hf or Zr could be checked. Other temperatures are nearly unchecked, and the cold values can be much lower still, as Si₃N₄'s was at 100 K.", "at_300_k_w_per_m_k": 0.766, "along_x_y_and_z_at_300_k_w_per_m_k": [0.791, 0.747, 0.76], "by_temperature_w_per_m_k": {"100 K": 0.375, "150 K": 0.521, "200 K": 0.631, "250 K": 0.71, "300 K": 0.766, "400 K": 0.837, "500 K": 0.876, "600 K": 0.9}}, "dielectric_response": {"method": "Perturbation theory in r²SCAN+rVV10 by our DFT code, on a shifted 2×2×2 mesh, with the ions' part from the harmonic modes at Γ. One soft mode can dominate that part in a cell.", "known_error": "These weren't themselves checked against measurements. In 356 oxide cells both constants were a median 2% above those of a method in VASP, whose static constant erred by about 25% against measured oxides. That one was 1.6 to 1.8 times too high for five of nine films with much La or Zr, and only 0.4 to 0.6 of the four highest measured constants, those of Nb₂O₅, SrTa₂O₆, LaLuO₃ and a bismuth borate.", "electronic_dielectric_constant": 3.87, "static_dielectric_constant": 18.1, "mean_born_charges_e": {"Al": 2.86, "Hf": 4.64, "La": 4.15, "O": -2.36, "Zr": 4.83}}, "run_times": ["r²SCAN+rVV10 relaxation, perturbation theory with a field and Allen–Feldman sums in our DFT code (98 atoms): 703 s on 16 vCPUs (AMD EPYC)."]}